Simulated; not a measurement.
{"formula": "Zr2NbC2", "space_group": "C2/m", "property": "electric field gradients and quadrupole couplings", "method": {"name": "r²SCAN", "program": "dft", "known_error": "In our tests on 74 crystals, 83 quadrupole couplings of various elements lay typically 10% from the measured ones, and within 25% four times in five, though small ones can be far off."}, "notes": ["The gradients are for atoms at rest. Vzz is the tensor's principal value of largest size. A coupling is the size of eQVzz/h, for the isotope's tabulated quadrupole moment Q (Stone, IAEA, INDC(NDS)-0833, 2021). A site's number counts its element's sites in the structure's order."], "caution": "Some of these results are doubtful; see the notes after them.", "values": {"sites": {"Zr1": {"Vzz_1e21_V_per_m2": 3.37, "asymmetry": 0.17, "isotope": "91Zr", "quadrupole_coupling_size_MHz": 14.4, "highest_NQR_line_MHz": 4.28}, "Zr2": {"Vzz_1e21_V_per_m2": 3.92, "asymmetry": 0.56, "isotope": "91Zr", "quadrupole_coupling_size_MHz": 16.7, "highest_NQR_line_MHz": 4.74}, "Nb": {"Vzz_1e21_V_per_m2": -19.7, "asymmetry": 0.84, "Vzz_axis": "towards a neighbouring C", "isotope": "93Nb", "quadrupole_coupling_size_MHz": 152, "highest_NQR_line_MHz": 23.9}, "C1": {"Vzz_1e21_V_per_m2": 1.1, "asymmetry": 0.72}, "C2": {"Vzz_1e21_V_per_m2": 1.23, "asymmetry": 0.66}}}, "structure": {"cell": {"a": 10.424, "b": 4.762, "c": 6.457, "beta": 112.07}, "sites": [["Zr", "4i", 0.0146, 0, 0.2503], ["Zr", "4i", 0.3314, 0, 0.9118], ["Nb", "4i", 0.3471, 0, 0.4027], ["C", "4i", 0.1695, 0, 0.0882], ["C", "4i", 0.4986, 0, 0.7408]], "relaxed_in": "r²SCAN", "starting_structure": "a calculated one from the Alexandria database"}, "ground_state": {"method": "r²SCAN", "program": "dft", "energy_above_hull_meV_per_atom": 81, "magnetic_order": "none"}, "notes_on_the_results": {"notes": ["By Löwdin's projections, Nb's d orbitals hold 4.05 electrons, and dxy + dx²−y² − (dxz + dyz)/2 − dz² is +0.07, with z along the axis of Vzz. These counts move charge from anions to cations, so they compare only between sites with like neighbours, and to about 0.03 electron. A positive imbalance makes Vzz more positive, but uneven p orbitals, which aren't counted, often outweigh it.", "At Zr1, Zr2, C1 and C2, a coarser mesh of k-points may change the gradient by up to a quarter, or by 0.04 × 10²¹ V/m² where it is small.", "Where the asymmetry is near 1, Vzz's sign and axis say little."]}, "run_times": {"this_property": ["r²SCAN single point with electric field gradients, 2 runs (10 atoms): 16 s (1,470 k-points) and 24 s (2,800 k-points) on 16 vCPUs (AMD EPYC).", "r²SCAN single point (10 atoms, 576 k-points): 14 s on 16 vCPUs (AMD EPYC).", "Together these used 14 vCPU-minutes."]}}